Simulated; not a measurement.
{"formula": "Mn2TiO4", "space_group": "P4_322", "property": "dielectric response", "method": {"name": "r²SCAN+U (U = 1.7 eV on Mn and 1.4 eV on Ti) finite displacements for the vibrations and the Born charges, by forces and Berry phases, and HSE06 perturbation theory for the electronic permittivity, at 0 K, in its magnetic order", "program": "dft", "known_error": "In our tests of this method on magnetic insulators in which HSE06 gave a value, most of them with a U, the electronic permittivity was typically 5% from the measured one (12 crystals, whose mean errors reached 10%), and the static one typically 7% (15, many measured at room temperature, whose mean errors reached 21%)."}, "notes": ["The indices and the reflectance, at normal incidence, hold well below the gap and above the vibrations, and the polarisability is by Clausius and Mossotti's relation. A single permittivity is a mean over directions, and the single index and the reflectance follow from the mean electronic permittivity. The principal indices are listed lowest first, and the birefringence is their spread.", "Tensors have x along a and y in the plane of a and b, and a Born tensor is that of the atom at its site's listed position, with a row for each direction of the field. An element's sites are numbered in the structure's order.", "The listed frequencies are harmonic, at Γ and transverse, with each degenerate set given once. Stability away from Γ wasn't calculated.", "The static permittivity is for a cell that keeps its shape, so it leaves out any part from a piezoelectric strain.", "The remaining notes are on the crystal's structure and ground state.", "In our tests on oxides of divalent Mn or Ni, the gap in r²SCAN with a U was mostly too narrow, by up to 1.8 eV.", "r²SCAN+U can choose the wrong magnetic order, or give one to a crystal that really has none."], "caution": "Some of these results are doubtful; see the notes after them.", "values": {"static_permittivity": 19.1, "electronic_permittivity": 4.57, "ionic_permittivity": 14.5, "refractive_index": 2.14, "principal_refractive_indices": [2.133, 2.14, 2.14], "birefringence": 0.007, "reflectance_below_the_gap": 0.132, "electronic_polarisability_Å3_per_formula_unit": 10.6, "static_permittivity_tensor": [[17.8, 0, 0], [0, 17.8, 0], [0, 0, 21.6]], "electronic_permittivity_tensor": [[4.58, 0, 0], [0, 4.58, 0], [0, 0, 4.55]], "born_charges_e": [{"site": "Mn1", "mean": 2.28, "tensor": [[2.91, 0, 0.57], [0, 1.7, 0], [0.48, 0, 2.22]]}, {"site": "Mn2", "mean": 2.44, "tensor": [[2.45, -0.16, -0.19], [-0.16, 2.45, 0.19], [0.07, -0.07, 2.4]]}, {"site": "Ti", "mean": 5.12, "tensor": [[5.36, 0, -0.93], [0, 4.82, 0], [-1.06, 0, 5.19]]}, {"site": "O1", "mean": -2.4, "tensor": [[-2.82, -0.73, 0.22], [-0.76, -2.58, 0.03], [0.24, -0.08, -1.82]]}, {"site": "O2", "mean": -2.51, "tensor": [[-2.16, 0.42, 0.28], [0.55, -2.3, -0.09], [0.25, -0.08, -3.08]]}], "infrared_active_frequencies_cm-1": [96, 100, 147, 153, 163, 164, 170, 179, 214, 215, 245, 254, 281, 282, 302, 304, 314, 351, 363, 373, 400, 404, 418, 450, 478, 495, 516, 522, 547, 600, 665], "permittivity_that_each_adds": [0.1, 0.03, 0.48, 0.1, 0.41, 0.36, 0.0, 0.0, 0.28, 0.21, 0.84, 0.99, 4.04, 2.18, 0.06, 0.86, 0.01, 0.18, 0.03, 1.02, 0.46, 0.0, 0.02, 0.41, 0.49, 0.37, 0.37, 0.11, 0.1, 0.02, 0.02], "other_optical_frequencies_cm-1": [91, 103, 119, 123, 150, 174, 180, 187, 254, 274, 276, 278, 298, 305, 309, 357, 357, 365, 434, 439, 455, 462, 466, 484, 487, 519, 559, 611, 634, 677], "highest_polar_longitudinal_frequency_cm-1": 704}, "structure": {"cell": {"a": 6.168, "c": 8.59}, "sites": [["Mn", "4a", 0, 0.2528, 0], ["Mn", "4c", 0.2512, 0.2512, 0.625], ["Ti", "4b", 0.5, 0.245, 0], ["O", "8d", 0.0354, 0.2716, 0.2538], ["O", "8d", 0.2702, 0.4845, 0.0209]], "relaxed_in": "r²SCAN+U (U = 1.7 eV on Mn and 1.4 eV on Ti)", "starting_structure": "a calculated one from the Materials Project"}, "ground_state": {"method": "r²SCAN+U", "program": "dft", "energy_above_hull_meV_per_atom": 0, "magnetic_order": "ferrimagnetic"}, "notes_on_the_results": {"notes": ["Perturbation theory here doesn't take r²SCAN with spin, so the electronic permittivity is HSE06's, on the same structure. The field's k-mesh was a little too coarse. So HSE06's response is corrected by half of the change that PBEsol+U shows from that mesh to a converged one, since HSE06's electronic permittivity changed by about that share in our tests. Uncorrected, the mean electronic permittivity is 4.56.", "Of the 14.5 that the ions add to the mean permittivity, 4.04 comes from the vibration at 281 cm⁻¹ (kinetic energy 55% O and 42% Mn) and 2.18 from that at 282 cm⁻¹ (41% Mn, 34% O and 24% Ti). The lowest vibration that adds 0.1 or more is at 96 cm⁻¹ (64% Mn and 28% Ti), and adds 0.10. The polar vibrations' mean frequency, weighted by what each adds and taken over inverse squares, is 258 cm⁻¹.", "The lowest optical vibration's kinetic energy is 51% Mn, 34% Ti and 15% O, and the highest one's 97% O.", "For comparison, the crystal was relaxed again and calculated wholly in PBEsol, with a U of 3.9 eV on Mn. Its volume there is 0.5% smaller. That gives a mean electronic permittivity of 5.35 and a static one of 21.8, with the lowest vibration at 84 cm⁻¹. That relaxation, and any run in PBEsol with phonons or Berry phases, count in this record's times, but not in its values."]}, "run_times": {"this_property": ["r²SCAN+U finite-difference Γ-point phonons with their ground state (28 atoms, 54 k-points, spin-polarised): 81 s on one H100 GPU.", "r²SCAN+U single point with Berry-phase polarisation, 8 runs (28 atoms, 100 k-points, spin-polarised): 13 to 25 s each on one H100 GPU, summing to 3.1 min.", "r²SCAN+U single point with Berry-phase polarisation, 14 runs (28 atoms, 100 k-points, spin-polarised): 2.1 to 7.8 min each on 16 vCPUs, summing to 49 min.", "HSE06 single point (28 atoms, 18 k-points, spin-polarised): 71 s on 16 vCPUs (Intel Xeon).", "HSE06 DFPT permittivity and Born charges with their ground state (28 atoms, 18 k-points, spin-polarised): 23 min on 32 vCPUs (Intel Xeon).", "PBEsol+U single point, 3 runs (28 atoms, spin-polarised): from 26 s (36 k-points) to 54 s (108 k-points) on 4 vCPUs, summing to 1.9 min.", "PBEsol+U single point with band energies, 3 runs (28 atoms, 108 k-points, spin-polarised): from 57 s (bands at 3 k-points) to 1.8 min (bands at 42 k-points) on 4 vCPUs, summing to 3.8 min.", "PBEsol+U single point with band energies (28 atoms, 108 k-points, bands at 42 k-points, spin-polarised): 37 s on 16 vCPUs (AMD EPYC).", "PBEsol+U DFPT permittivity and Born charges with their ground state (28 atoms, 18 k-points, spin-polarised): 6.3 min on 4 vCPUs (AMD EPYC 9R45).", "PBEsol+U DFPT permittivity and Born charges with their ground state (28 atoms, 54 k-points, 192-point k-mesh for the field's response in a reduced basis, spin-polarised): 4.2 min on 32 vCPUs (AMD EPYC).", "PBEsol+U relaxation (28 atoms, 36 k-points, spin-polarised, 5 steps): 16 s on 16 vCPUs (AMD EPYC).", "PBEsol+U DFPT Γ-point phonons, permittivity and Born charges with their ground state (28 atoms, 54 k-points, 192-point k-mesh for the field's response in a reduced basis, spin-polarised): 18 min on 32 vCPUs (AMD EPYC).", "Together these used 38 vCPU-hours and 4.4 min of an H100."]}}